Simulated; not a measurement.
{"formula": "TcC4H6S4", "space_group": "C2/m", "property": "band gap", "method": {"name": "HSE06, without phonons or spin–orbit coupling, but for the values that name the coupling", "program": "dft", "known_error": ""}, "notes": ["HSE06's band edges were sought on its k-mesh, at points where the ground state's bands lie at or near their edges, and where its own levels pointed to a narrower gap. So a place that symmetry doesn't fix is usually taken from those bands, and is only rough.", "Coordinates of k are in the reciprocal axes of the conventional cell."], "structure": {"cell": {"a": 14.106, "b": 7.622, "c": 8.957, "beta": 126.62}, "sites": [["Tc", "4i", 0.1008, 0, 0.162], ["C", "4i", 0.3213, 0, 0.6089], ["C", "4i", 0.3791, 0, 0.5313], ["C", "8j", 0.123, 0.099, 0.8091], ["H", "4i", 0.3667, 0, 0.7583], ["H", "4i", 0.4749, 0, 0.6139], ["H", "8j", 0.0714, 0.1532, 0.6687], ["H", "8j", 0.2121, 0.1524, 0.8842], ["S", "4i", 0.1702, 0, 0.4691], ["S", "4i", 0.2996, 0, 0.2933], ["S", "8j", 0.0576, 0.1914, 0.9177]], "relaxed_in": "r²SCAN+rVV10", "starting_structure": "a measured one from the Crystallography Open Database"}, "values": {"band_gap_eV": 2.34, "gap_type": "indirect", "valence_top_at": "zone-boundary point k = (1, 0, 0)", "conduction_bottom_at": "zone-boundary point k = (1, 0, −0.5)", "least_direct_gap_eV": 2.5, "least_direct_gap_at": "near k = (0.67, 0, −0.67)", "band_gap_with_spin_orbit_eV": 2.34}, "ground_state": {"method": "r²SCAN+rVV10", "program": "dft", "energy_above_hull_meV_per_atom": 132, "band_gap_eV": 1.72, "magnetic_order": "none"}, "notes_on_the_results": {"notes": ["Spin–orbit coupling doesn't change the gap in r²SCAN on this structure, and so is taken not to change HSE06's.", "The remaining notes are on the crystal's structure and ground state.", "Its volume ends 8% smaller and its cell's b ends 8% shorter than in the measured structure from which it began. The calculation leaves out thermal and zero-point expansion."]}, "run_times": {"this_property": ["HSE06 single point with band energies (30 atoms, 3×3×3 k-mesh, bands at 6 k-points): 32 s on 16 vCPUs (AMD EPYC).", "r²SCAN single point (30 atoms, 3×3×3 k-mesh): 8 s on 4 vCPUs (AMD EPYC).", "r²SCAN single point (30 atoms, 120 k-points): 11 s on 16 vCPUs (AMD EPYC).", "r²SCAN single point with band energies, 3 runs (30 atoms, 3×3×3 k-mesh): from 4 s (bands at 15 k-points) to 13 s (bands at 74 k-points) on 16 vCPUs (AMD EPYC), summing to 27 s.", "r²SCAN+SOC single point with band energies (30 atoms, 3×3×3 k-mesh, with a search for the band edges over many further k-points): 17 s on 16 vCPUs (AMD EPYC).", "Together these used 24 vCPU-minutes.", "Of these, the runs added for a study of the band edges with spin–orbit coupling (methods run: r²SCAN, r²SCAN+SOC) used 15 vCPU-minutes.", "A calculation may also rest on runs that weren't added for it."]}}